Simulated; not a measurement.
{"step": "HF* → F* + H*", "covered_by": "F*, 12 in the cell, or 10.8 a nm²", "face": "Mo(321)", "about": "Part of a network of reactions for the thermal atomic layer deposition of Mo on itself. The slab was cut from the crystal at rev-vdW-DF2's lattice (a = 3.149 Å), and is 8.2 Å thick, with its lowest 45% of atoms held. It has narrow (110) terraces, between close-packed steps. In rev-vdW-DF2's tests of this slab with Cl, CO and an adatom, a finer k-mesh than the energies' moved an energy of adsorption by up to 0.02 eV (0.9%), a wider cell (where the site was the same) by 0.010 eV (0.5%), and more held layers by 0.007 eV (0.4%), where the percentages are of those energies' mean size.", "method": "Plane-wave PAW DFT in our DFT code. rev-vdW-DF2 made the structures and vibrations, from starts that learned potentials proposed, and r²SCAN+rVV10, optB88-vdW and RPBE are single points on those structures. optB88-vdW is close kin to rev-vdW-DF2, so their agreement shows little. RPBE has no dispersion, so it binds large fragments too weakly, to the slab and to each other. A star marks what is adsorbed. Energies are electronic, with no zero-point energy unless they say so. PET-MAD ran with D3 dispersion. The slab is Mo66, with its lowest 30 atoms held, in a cell of 1.11 nm² by 25 Å, with a dipole correction. Its k-mesh is 2×2 shifted for structures and 3×3 for energies, which are extrapolated from a Gaussian smearing of 0.2 eV. Each energy had a search for lower electronic states. rev-vdW-DF2's also tested for a magnet, and the other methods have spin only where it found one. In a bond or a structure the slab's atoms are marked (s) and the layer's (l), and z is from the slab's highest atom under the layer alone. Atoms count as bonded within 1.22 times the sum of their covalent radii plus 0.1 Å, and hollows of different stacking aren't told apart. Wavenumbers are with the slab held still, so by the reduced mass the stretch of a bond to one of its atoms is too low, by up to about half where that atom is much the lighter. The layer is held still too, so the stretch of a heavy atom's bond to one of its light atoms can be several times too low. The layer's copies are spectators, and whatever the equation names is added to them. Every structure has that same count, which stay whole on the slab but are arranged anew, and its energy is taken against the layer alone, as its own search arranged it, which needn't be the lowest way. What is added can squeeze the spectators into the rest of a small cell, which can cost more than on a wide face at this coverage. Only a metal atom that is added, bare or in a complex, may bond to spectators, and not if one of its ligands is their like. Any other bond to one counts as another species, and so as another step. Whether such a layer would form, or last at a process's temperature, isn't tested here. Each reactant and product is at its lowest found, in a cell of its own with the whole layer.", "the_layer_alone_in_rev-vdW-DF2": {"copies_by_their_bonds": {"F to 2 Mo": 6, "F to 3 Mo": 6}}, "search": "The learned potential PET-MAD began 18 scans and 40 guesses with the bonds half made, tried tops in 64 further arrangements of the spectators, and refined the lowest. DFT tried 3 of its lowest paths, and a lower one may exist. Moves between sites, of the spectators too, are taken to be faster than the step.", "known_errors": ["Against 15 barriers of small molecules on Ru, Rh, Ir and NiAl, derived from measurements (three are those of functionals that match molecular beams, one of them RPBE), the mean absolute error was 0.41 eV (46% of the mean size) in rev-vdW-DF2, 0.50 (55%) in r²SCAN+rVV10, 0.35 (39%) in optB88-vdW and 0.16 (18%) in RPBE. On average rev-vdW-DF2 put the 7 from the gas 0.56 eV (77%) too low, the 5 splittings on the surface 0.29 eV (31%) too low and the 3 recombinations 0.28 eV (22%) too high. In rev-vdW-DF2, 29 differences between them of over 0.2 eV (0.87 on average) were 58% off, and 86% had the right sign. So rev-vdW-DF2 missed our pass mark (0.2 eV and 25%, with differences under 50% off and 85% right in sign). RPBE met it. Trends between faces are barely tested. No measured case had a halogen, a precursor or a large ligand, or was on Mo or a silicide.", "That check is of clean faces. Among spectators only two values were checked, water's binding among O on Ru and CO's barrier to burning among O on Rh (with 0.44 of a layer, against the measured 0.5), and the mean absolute error was 0.18 eV (20% of the mean size) in rev-vdW-DF2, 0.33 (37%) in r²SCAN+rVV10, 0.18 (21%) in optB88-vdW and 0.27 (30%) in RPBE. These are too few for a pass.", "A lower arrangement may exist. A fragment that is no step's reactant has seldom had such a start.", "Of 161 random states and tops on covered faces, a search twice as long from another seed found one lower by over 0.1 eV for 29 (18%), by 1.12 eV at most, and only a higher one for 25. It found one for 1 of the 2 that had none.", "In 14 random cases with no spin in the narrower cells, VASP's r²SCAN+rVV10 gave the saddles' heights over their two ends within 0.008 eV of this program's on average (1.0% of their mean size), and 0.04 eV at worst."], "outcome": "The top is a saddle that was converged on DFT's forces, with a negative curvature along its mode. DFT relaxations from its two sides gave the structures before and after it. Those could stop at 0.05 eV/Å, so either may be a shelf and no true minimum.", "top_above_the_reactants_eV": {"covered": {"rev-vdW-DF2": 0.65, "r²SCAN+rVV10": 0.65, "optB88-vdW": 0.72, "RPBE": 0.87, "range": "0.22 eV, 30% of their mean size (0.07 eV without RPBE)"}, "clean": {"rev-vdW-DF2": 0.11, "r²SCAN+rVV10": 0.13, "optB88-vdW": 0.12, "RPBE": 0.18}}, "top_above_the_free_molecule_eV": {"covered": {"rev-vdW-DF2": 0.41, "r²SCAN+rVV10": 0.31, "optB88-vdW": 0.43, "RPBE": 0.88, "range": "0.57 eV, 112% of their mean size (0.12 eV without RPBE)", "signs": "agree"}, "clean": {"rev-vdW-DF2": -0.45, "r²SCAN+rVV10": -0.54, "optB88-vdW": -0.44, "RPBE": -0.1}}, "top_above_the_products_eV": {"covered": {"rev-vdW-DF2": 1.38, "r²SCAN+rVV10": 1.56, "optB88-vdW": 1.41, "RPBE": 1.23, "range": "0.33 eV, 24% of their mean size (0.18 eV without RPBE)"}, "clean": {"rev-vdW-DF2": 2.24, "r²SCAN+rVV10": 2.49, "optB88-vdW": 2.32, "RPBE": 2.26}}, "reaction_energy_eV": {"covered": {"rev-vdW-DF2": -0.73, "r²SCAN+rVV10": -0.9, "optB88-vdW": -0.69, "RPBE": -0.36, "range": "0.54 eV, 81% of their mean size (0.21 eV without RPBE)", "signs": "agree"}, "clean": {"rev-vdW-DF2": -2.13, "r²SCAN+rVV10": -2.36, "optB88-vdW": -2.2, "RPBE": -2.09}}, "rise_of_the_top_from_the_clean_face_eV": {"rev-vdW-DF2": 0.86, "r²SCAN+rVV10": 0.85, "optB88-vdW": 0.86, "RPBE": 0.98, "range": "0.13 eV, 15% of their mean size (0.01 eV without RPBE)", "signs": "agree"}, "rates": {"about": "By transition-state theory, at kT/h over the highest in free energy of the top and the two sides, with no tunnelling, diffusion or count of equivalent paths. Where two fragments meet, a constant is per site, and is to be multiplied by both coverages. The adsorbate's atoms vibrate harmonically on a rigid slab, with imaginary modes and those under 50 cm⁻¹ raised to that, which understates the entropy of what is loosely bound. They leave out the layer's own vibrations and the entropy of its arrangements.", "°C": [200, 300, 400], "forward": {"rev-vdW-DF2_zero_point_change_to_the_top_eV": -0.18, "rev-vdW-DF2_prefactor_over_the_top_at_300_°C_per_s": "1.0e+12", "log10_rate_constant_per_s": {"rev-vdW-DF2": [6.9, 7.8, 8.5], "r²SCAN+rVV10": [6.9, 7.8, 8.4], "optB88-vdW": [6.2, 7.3, 8.0], "RPBE": [4.6, 5.9, 6.8], "range": [2.3, 1.9, 1.7], "range_without_RPBE": [0.7, 0.5, 0.5]}}, "backward": {"rev-vdW-DF2_zero_point_change_to_the_top_eV": -0.11, "rev-vdW-DF2_prefactor_over_the_top_at_300_°C_per_s": "3.9e+13", "log10_rate_constant_per_s": {"rev-vdW-DF2": [0.0, 2.5, 4.2], "r²SCAN+rVV10": [-2.0, 0.8, 2.8], "optB88-vdW": [-0.3, 2.2, 4.0], "RPBE": [1.6, 3.7, 5.3], "range": [3.6, 2.9, 2.5], "range_without_RPBE": [2.0, 1.7, 1.4]}}, "from_the_gas": {"about": "Of an ideal gas that is trapped at every collision, and then either leaves or takes this step, on 15 sites a nm². It assumes a free way to where the path begins, which may be a ready hole in the layer, so the real chance may be orders of magnitude lower.", "collisions_per_site_and_s_at_10_Pa": [18000.0, 16000.0, 15000.0], "log10_chance_per_collision_if_the_way_in_is_free": {"rev-vdW-DF2": [-5.3, -4.7, -4.2], "r²SCAN+rVV10": [-4.3, -3.8, -3.5], "optB88-vdW": [-5.5, -4.9, -4.4], "RPBE": [-10.3, -8.8, -7.7], "range": [6.0, 5.0, 4.2], "range_without_RPBE": [1.2, 1.1, 0.9]}}}, "in_rev-vdW-DF2": {"apart": {"HF*": "no bond to the slab", "F*": "F to 2 Mo", "H*": "H to 3 Mo"}, "along_the_path": {"before": {"eV_against_the_top_on_the_structures_mesh": -0.41, "parting_F1–H2_Å": 0.95, "bonded": "no bond to the slab"}, "top": {"eV_against_the_top_on_the_structures_mesh": 0.0, "parting_F1–H2_Å": 1.18, "bonded": "F to 2 Mo; H to 1 Mo"}, "after": {"eV_against_the_top_on_the_structures_mesh": -1.38, "parting_F1–H2_Å": 2.79, "bonded": "F to 2 Mo; H to 3 Mo"}}, "at_the_top": {"bonds_to_the_slab_Å": {"F1–Mo(s)": [2.42, 2.5], "H2–Mo(s)": [2.17]}, "own_bonds_Å": {"F1–H2": 1.18}, "bader_charge_e": -0.42, "bader_charges_e": {"F1": -0.67, "H2": 0.24}, "work_function_eV": {"the_layer_alone": 5.55, "with_it": 5.93}, "wavenumbers_cm-1": "948i 99 172 288 572 924", "to_the_nearest_spectators_Å": ["F1–F(l) 2.86", "H2–F(l) 2.92", "F1–F(l) 2.93"], "structure_Å": "F1 0.00 0.00 1.07; H2 -0.58 -0.59 0.23; Mo(s) -0.45 1.36 -0.88; Mo(s) 1.52 -0.40 -0.88; Mo(s) -1.48 -1.15 -1.66; F(l) 1.65 -2.19 0.23; F(l) -2.26 -2.58 1.55; F(l) -2.36 1.55 0.29"}}, "notes": ["HF* is bound differently on the clean face (F to 1 Mo), so the two faces' values are of unlike states."], "run_times": ["a search for a fragment's layers with the learned potential PET-MAD (92 atoms): 2,393 s on 16 vCPUs (AMD EPYC).", "anneals by molecular dynamics, and relaxations with a learned potential, and not DFT (78 atoms): 131 s on one shared H100.", "relaxations with a learned potential, and not DFT (78 atoms): 2 s on one shared H100.", "rev-vdW-DF2 relaxation of a slab in our DFT code, 4 runs (78 atoms): 88 to 220 s each on 16 vCPUs (AMD EPYC).", "rev-vdW-DF2 single point on a slab in our DFT code, with a search for lower electronic states, 3 runs (78 to 80 atoms): 23 to 538 s each on 16 vCPUs (AMD EPYC).", "a search for a fragment's poses with the learned potential PET-MAD (68 atoms): 65 s on 16 vCPUs (AMD EPYC).", "a search for a step's saddles with the learned potential PET-MAD, 2 runs (68 to 80 atoms): 741 to 1,003 s each on 16 vCPUs (AMD EPYC, Intel Xeon).", "a search for a fragment's poses among spectators with the learned potential PET-MAD (80 atoms): 280 s on 16 vCPUs (AMD EPYC).", "rev-vdW-DF2 search for a saddle and its ends in our DFT code, with the learned potential PET-MAD choosing the steps (80 atoms): 847 s on 16 vCPUs (AMD EPYC).", "r²SCAN+rVV10 single point on a slab in our DFT code, with a search for lower electronic states, 2 runs (78 to 80 atoms): 179 to 198 s each on 16 vCPUs (AMD EPYC).", "optB88-vdW single point on a slab in our DFT code, with a search for lower electronic states, 2 runs (78 to 80 atoms): 50 to 85 s each on 16 vCPUs (AMD EPYC).", "RPBE single point on a slab in our DFT code, with a search for lower electronic states, 2 runs (78 to 80 atoms): 56 to 121 s each on 16 vCPUs (AMD EPYC, Intel Xeon).", "rev-vdW-DF2 force constants of an adsorbate by finite differences in our DFT code (80 atoms): 266 s on 16 vCPUs (Intel Xeon)."]}